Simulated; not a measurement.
{"formula": "HfPt", "space_group": "Pm-3m", "property": "phonon spectrum", "method": {"name": "harmonic phonons by finite displacements in r²SCAN", "program": "Our DFT code for the forces and phonopy 4.13 for the interpolation, with our own scripts for the force constants and sums", "known_error": "In our tests of r²SCAN, 11 of 136 crystals with a measured structure had an imaginary mode, and in 7 crystals whose lowest mode was at 20i to 73i cm⁻¹, VASP's lay within 9 cm⁻¹ of it."}, "notes": ["The force constants are from frozen waves at 6 distinct wavevectors, on a superlattice that is at least 11 Å across.", "The electrons are smeared by 0.15 eV, which weakens any anomaly that comes from the Fermi surface.", "The zone's boundary is listed only where a wave doubles the cell.", "In a metal an imaginary mode can depend on the functional: in our test on a compound without moments, one of about 70i cm⁻¹ in r²SCAN was a real 75 in PBEsol.", "The k-points can move a metal's low modes far: in our tests a denser mesh raised one by half in one metal, and made a large imaginary one real in another.", "The dispersion's lines are in the reciprocal axes of the conventional cell, and run from Γ up to the wave that doubles the primitive cell. A point with * is interpolated, which is least sure for the lowest branches, and can make a real mode imaginary.", "A negative frequency is an imaginary one.", "The values leave out spin–orbit coupling.", "The remaining notes are on the crystal's structure and ground state.", "A real form can lie above another if it is made at high pressure or temperature. DFT can also misrank two forms, as r²SCAN puts rutile above anatase, and hcp Co above bcc."], "caution": "Some of these results are doubtful; see the notes after them.", "structure": {"cell": {"a": 3.315}, "sites": [["Hf", "1a", 0, 0, 0], ["Pt", "1b", 0.5, 0.5, 0.5]], "relaxed_in": "r²SCAN", "starting_structure": "a calculated one from the Materials Project"}, "values": {"has_imaginary_modes": true, "most_imaginary_frequency_cm-1": -63, "most_imaginary_at": "M", "highest_frequency_cm-1": 164, "optical_frequencies_at_gamma_cm-1": [102, 102, 102], "frequencies_at_zone_boundary_cm-1": {"M": [-63, -63, -62, 82, 142, 142], "R": [-27, -27, -27, 133, 133, 133], "X": [39, 39, 67, 86, 86, 164]}, "dispersion_cm-1": {"(ζ, 0, 0)": {"ζ = 0": [0, 0, 0, 102, 102, 102], "ζ = 1/8*": [17, 17, 41, 98, 98, 102], "ζ = 1/4*": [31, 31, 64, 89, 89, 117], "ζ = 3/8*": [38, 38, 67, 85, 85, 150], "ζ = 1/2": [39, 39, 67, 86, 86, 164]}, "(ζ, ζ, 0)": {"ζ = 0": [0, 0, 0, 102, 102, 102], "ζ = 1/8*": [6, 21, 56, 93, 94, 101], "ζ = 1/4": [-29, 16, 30, 82, 111, 118], "ζ = 3/8*": [-54, -53, -48, 83, 132, 138], "ζ = 1/2": [-63, -63, -62, 82, 142, 142]}, "(ζ, ζ, ζ)": {"ζ = 0": [0, 0, 0, 102, 102, 102], "ζ = 1/8*": [17, 17, 57, 91, 97, 97], "ζ = 1/4*": [-48, -13, -13, 105, 105, 116], "ζ = 1/3*": [-57, -27, -27, 119, 119, 123], "ζ = 3/8*": [-51, -29, -29, 125, 125, 126], "ζ = 1/2": [-27, -27, -27, 133, 133, 133]}}, "density_of_states": {"bin_width_cm-1": 10, "percent_of_modes": [1, 4, 5, 4, 1, 2, 0, 0, 10, 7, 7, 6, 6, 8, 4, 1, 0], "percent_imaginary": 32.7}, "mean_frequency_cm-1": null, "zero_point_energy_meV_per_atom": null, "vibrational_entropy_J_per_K_mol_atoms": null, "isochoric_heat_capacity_J_per_K_mol_atoms": null}, "ground_state": {"method": "r²SCAN", "program": "our DFT code", "energy_above_hull_meV_per_atom": 212, "magnetic_order": "none"}, "notes_on_the_results": {"notes": ["The imaginary modes weren't calculated again with more k-points, although too few can make one where the bands are steep.", "There are imaginary modes at 4 of the 6 wavevectors that were calculated. The lowest calculated mode is 63i cm⁻¹ at M. It has 86% of its kinetic energy on Pt and 14% on Hf. Pt moves furthest. So the crystal, as calculated, would distort at 0 K, unless zero-point motion prevents it. Heat can make such a structure stable, which harmonic phonons can't show.", "The sums over the modes don't count as values, since they need every mode to be real. With every imaginary mode, which is 32.7% of all, taken as a real one of the same size, the sums over the zone give a mean frequency of 75 cm⁻¹, a zero-point energy of 13.9 meV per atom, and at 298 K an entropy of 56.3 and a heat capacity of 24.6 J/(K·mol of atoms). The lowest gap in the spectrum runs from 67 to 82 cm⁻¹.", "The remaining notes are on the crystal's structure and ground state.", "The crystal lies 212 meV per atom above another structure of this formula, one from the Materials Project in space group Cmcm."]}, "run_times": {"this_property": ["Our DFT code, r²SCAN single point (2 atoms, 6,912 k-points): 16 s on 4 vCPUs (Intel Xeon).", "Our DFT code, r²SCAN single point, 7 runs: from 36 s (2 atoms, 6,912 k-points) to 95 s (8 atoms, 1,728 k-points) on 16 vCPUs (Intel Xeon), summing to 7.0 min.", "phonopy, phonon spectrum and thermal properties from given force constants (2 atoms): 2 s on 4 vCPUs (AMD EPYC).", "phonopy, phonon density of states from given force constants (2 atoms): 2 s on 4 vCPUs (AMD EPYC).", "phonopy, phonon dispersion from given force constants (2 atoms): 2 s on 4 vCPUs (AMD EPYC).", "Together these used 1.9 vCPU-hours."]}}